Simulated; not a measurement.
{"title": "HBr splitting its H–Br bond, from starts over In and As, on bare In₀.₅Ga₀.₅As(110)", "sort": "an etchant's dissociation", "process": "chemical etching, by neutral molecules or atoms in a vacuum, with no ions, light or solvent", "equation": "the surface + HBr(g) → Br (on 1 In) + H (on 1 As)", "notation": "A star marks an atom that is bound to the rest of the solid, a dot a dangling bond, and (g) one molecule or atom in the gas.", "surface": "bare In₀.₅Ga₀.₅As(110).", "molecules": ["HBr, hydrogen bromide"], "series": [{"series": "A molecule parts over two of the surface's atoms (the proton's relay: none; the surface: bare In₀.₅Ga₀.₅As(110); the atoms to which its halves are drawn: In and As)", "what_changes": "the etchant", "here": "HBr"}, {"series": "A molecule parts over two of the surface's atoms (the etchant: HBr; the proton's relay: none; the atoms to which its halves are drawn: a cation and As)", "what_changes": "the surface and its site", "here": "bare In₀.₅Ga₀.₅As(110); In and As"}, {"series": "A molecule parts over two of the surface's atoms (the etchant: HBr; the proton's relay: none; the surface: bare In₀.₅Ga₀.₅As(110); the atoms to which its halves are drawn: In and As; the earlier steps' gas: HBr)", "what_changes": "the number of earlier steps on that atom", "here": "0"}], "method": {"slab": "The slab was cut from the bulk crystal, with 5 atomic layers and a bare, relaxed back. The lowest 2 are held. For this record DFT relaxed all but the 24 held atoms of the slab's 60 (Ga₁₅In₁₅As₃₀), in a periodic cell of 10.16 by 14.35 Å at 90° (1.46 nm²) that is 25 Å high. The cell's sides and the held atoms' places were set beforehand, with our DFT code, another plane-wave PAW code.", "dft": "Plane-wave PAW DFT in VASP 6.6.1, with a cutoff of 500 eV, a 2×2 mesh of k-points shifted from Γ by 0.5 and 0.5 of a step, Gaussian smearing of 0.01 eV and a dipole correction. Each gas is one molecule in a box, at the same cutoff. The PAW datasets are VASP's As_GW, As_d, Br_GW, Ga_d, H_GW and In_d, whose projectors are applied in real space on slabs. Of an element's two, the one with the d shell as valence is for its atoms in the bonds that the search named, those that leave, those bound to N, O or F before the step, and a gas's. Structures were converged on r²SCAN+rVV10's own forces, to 0.03 eV/Å unless a doubt says otherwise, by our optimiser, in which a learned potential only chooses the next point. Each energy is then a single point from a fresh start, with its total moment held at a whole number. Where a closed shell on a slab had orbitals that polarise easily, or a narrow gap, a start with opposed moments was tried too, and a triplet if that won, if the gap was narrow or, in r²SCAN+rVV10, if one atom had filled and empty levels close together. A molecule with a small gap was tried at other total moments. Other methods began from r²SCAN+rVV10's moments, and on a slab kept an open shell's total. The lowest state is given, and that search can miss a lower one. The values in HSE06-D3(BJ), rev-vdW-DF2 and RPBE are such single points on r²SCAN+rVV10's structures, and not those methods' own minima or saddles. RPBE has no dispersion term, so can put a state that dispersion binds, as it does a large adsorbed molecule, far too high. Short launches in RPBE start each run, seed its spins, and print the charges of r²SCAN+rVV10's orbitals, which they then hold still. Their energies and forces, of which VASP can warn, aren't used. HSE06's exact exchange is on VASP's coarser grid (PRECFOCK = Fast), which by an estimate puts about 1% of such cases off by 0.02 to 0.05 eV, or over 10% of a small value.", "search": "Paths were searched with the potential PET-MAD (PET-MAD-S 1.6, learned from r²SCAN without spin), with D3(BJ) added. From 3 choices of reacting atoms it relaxed 99 poses with the bonds half made, tried to climb from 6 of them to saddles, and drove the bonds from 10 other starts, and found 12 paths, repeats included. The choices were of these sorts: over two bonded atoms; over two atoms that aren't bonded. One of the lowest paths was then tried in DFT. A lower path, or another reaction altogether, may exist. Any barrier between the gas and the path's start wasn't searched for in DFT. Beside those counts, a second search from 24 new starts, with another learned potential, offered DFT two further paths.", "zero_point_terms": "They are harmonic, from the vibrations of 10 atoms at and around the reacting bonds, with all the others held. DFT's are from central differences of 0.03 Å, which soften the turning of an X–H, so that a free H₂'s or HF's reads up to about 200i cm⁻¹. "}, "known_errors": ["This sort of step hasn't been checked against measurements. Where 17 saddles from the same search were set against experiments, mostly for small molecules on silicon and metals, r²SCAN+rVV10's energy from the gas was off by 0.38 eV on average (70% of their mean size), and too low in 16. These checks, and any counts of repeated searches, are from calculations in our DFT code, another code. The quickest 26 of 28 steps that were searched afresh in both codes had the same sort of outcome, though in one a search found only a part of the path. Their r²SCAN+rVV10 barriers and other energies differed by a mean 0.018 eV (under 2%), and by at most 0.05 eV but for two reaction energies (0.13 and 0.28 eV), whose searches probably found different products. The other 2 weren't compared.", "In a random 44 steps with a whole barrier, a harder search from another seed moved that by a mean 0.04 eV (3%), and lowered no highest saddle by over 0.05 eV, but in two it found only a barrier 0.3 or 0.5 eV (5 or 48%) higher. Of eight with a partial or stray path, it lowered one by 1.05 eV (75% of those barriers' mean). Of 11 with no barrier, it gave a saddle in one. ", "Energies are electronic ones, extrapolated to no smearing, with no zero-point, thermal or entropy terms and no spin–orbit coupling. They hold for this slab and coverage, and the slab's size wasn't varied for this case."], "doubts": ["The alloy is modelled as ordered, with alternate cube planes of In and Ga, so that the two alternate along the face's chains."], "reacting_bonds": {"mechanism_searched": "The molecule's Br is drawn towards In, but may end elsewhere. Its H is drawn towards As, but may end elsewhere.", "site_and_mechanism": "over two atoms that aren't bonded", "bonds_to_break": ["Br61–H62"], "pairs_that_the_search_drew_together": ["In52–Br61", "As51–H62"]}, "outcome": "No barrier was found along this path. DFT followed it downhill to the reacted state. It starts 0.22 eV below the reactants apart, with the gas's nearest atom 3.0 Å from one of the surface's. The gas can also stay whole, as the adsorbed complex, and the barrier from that is unknown.", "values": [{"quantity": "barrier from the path's start to its end", "definition": "No saddle was found, in r²SCAN+rVV10. The other methods didn't test that.", "eV": {"r²SCAN+rVV10": 0.0}}, {"quantity": "adsorption energy", "definition": "The energy of the adsorbed complex less that of the reactants apart. It's negative where the gas binds, before it reacts. Only places near the reacting sites were searched.", "eV": {"r²SCAN+rVV10": -0.42, "HSE06-D3(BJ)": -0.49, "rev-vdW-DF2": -0.37, "RPBE": 0.05}, "agreement": "The slab's 3 methods with dispersion agree on the sign, and span 0.12 eV, or 29% of r²SCAN+rVV10's value. RPBE, without dispersion, has the opposite sign to r²SCAN+rVV10.", "zero_point_term_to_add_eV": {"r²SCAN+rVV10": 0.03}}, {"quantity": "reaction energy", "definition": "The energy of the path's end less that of the reactants apart. It's negative where the step releases energy. The product is the minimum in which this path ends, and may not be the lowest.", "eV": {"r²SCAN+rVV10": -1.35, "HSE06-D3(BJ)": -1.43, "rev-vdW-DF2": -1.22, "RPBE": -0.76}, "agreement": "The slab's 3 methods with dispersion agree on the sign, and span 0.21 eV, or 16% of r²SCAN+rVV10's value. RPBE, without dispersion, has the same sign as r²SCAN+rVV10.", "zero_point_term_to_add_eV": {"r²SCAN+rVV10": 0.06}}, {"quantity": "reaction energy to the lowest product found", "definition": "The energy of the same bond's splitting, to the lowest product of a separate search over sites and conformers, which a learned potential proposed and DFT relaxed. No path to that product was calculated. This case's series take this value. Its route or site: over two bonded atoms. In it In52 is bonded to Br61, As49, As37 and As60; As60 is bonded to H62, Ga57, In41 and In52; Br61 is bonded to In52; H62 is bonded to As60.", "eV": {"r²SCAN+rVV10": -1.47, "HSE06-D3(BJ)": -1.56, "rev-vdW-DF2": -1.32, "RPBE": -0.87}, "agreement": "The slab's 3 methods with dispersion agree on the sign, and span 0.24 eV, or 16% of r²SCAN+rVV10's value. RPBE, without dispersion, has the same sign as r²SCAN+rVV10."}], "states": {"about": "All of these are r²SCAN+rVV10's, unless a key names another method. An atom's number is its place in the cell, and a bonded neighbour is any atom within about 1.3 times the sum of the covalent radii, which at a saddle can be a mere contact. Energies count from the surface before the step, with any arriving gas far away. Stiff vibrations are the harmonic ones above 1300 cm⁻¹, of the atoms around the reacting bonds alone. A slab's gap and edges are those of the whole thin slab at its k-points, surface states and underside included, so they aren't the material's own. Those points omit Γ, so they can overstate even the slab's gap, and serve only to compare states. Where a molecule has no bound empty level, its LUMO is a state of its box. The dipole is the whole cell's, and is positive where its positive end is on top. Bader's charges are from VASP's smooth valence density, in basins that critic2 found, and in tests lay up to 0.23 e from those of our DFT code (about 6% of Si's, and 10% of H's). ", "in_order": [{"state": "the surface before the step", "is": "a minimum", "bonded_neighbours_Å": {"As51": "Ga57 2.43, Ga43 2.47, In54 2.60", "In52": "As37 2.59, As60 2.60, As49 2.60"}, "bader_charges_e": {"As51": -0.62, "In52": 0.72}, "gap_eV": {"r²SCAN+rVV10": 1.64, "HSE06-D3(BJ)": 1.97}, "band_edges_from_the_vacuum_eV": {"r²SCAN+rVV10": {"highest_filled": -5.39, "lowest_empty": -3.75}, "HSE06-D3(BJ)": {"highest_filled": -5.53, "lowest_empty": -3.56}}, "dipole_e_Å": 0.0}, {"state": "the arriving gas", "is": "a molecule of HBr", "lengths_Å": {"Br61–H62": 1.42}, "stiff_vibrations_per_cm": [2650], "bonded_neighbours_Å": {"Br61": "H62 1.42", "H62": "Br61 1.42"}, "bader_charges_e": {"Br61": -0.13, "H62": 0.13}, "homo_lumo_gap_eV": {"r²SCAN+rVV10": 6.77, "HSE06-D3(BJ)": 7.31}}, {"state": "the adsorbed complex", "is": "a minimum off the path, the lowest that was found with the gas whole, which may lie at another site", "energy_eV": -0.42, "lengths_Å": {"Br61–H62": 1.43, "Br61–In52": 3.09, "Br61–As51": 3.65}, "stiff_vibrations_per_cm": [2556], "bonded_neighbours_Å": {"As51": "Ga57 2.43, Ga43 2.48, In54 2.60", "In52": "As37 2.59, As49 2.61, As60 2.62, Br61 3.09", "Br61": "H62 1.43, In52 3.09", "H62": "Br61 1.43"}, "bader_charges_e": {"As51": -0.65, "In52": 0.77, "Br61": -0.12, "H62": 0.14, "sum over the atoms from the gas": 0.02}, "gap_eV": {"r²SCAN+rVV10": 1.64, "HSE06-D3(BJ)": 1.98}, "dipole_e_Å": 0.21}, {"state": "the path's start", "is": "no minimum, but the point from which DFT's free relaxation began, as the potential's search placed it", "energy_eV": -0.22, "lengths_Å": {"Br61–H62": 1.43, "In52–Br61": 4.44, "As51–H62": 3.05}}, {"state": "the path's end", "is": "a minimum", "energy_eV": -1.35, "lengths_Å": {"Br61–H62": 2.86, "In52–Br61": 2.57, "As51–H62": 1.51}, "stiff_vibrations_per_cm": [2198], "bonded_neighbours_Å": {"As51": "H62 1.51, Ga57 2.47, Ga43 2.51, In54 2.64", "In52": "Br61 2.57, As49 2.63, As37 2.64, As60 2.66", "Br61": "In52 2.57", "H62": "As51 1.51"}, "bader_charges_e": {"As51": -0.31, "In52": 0.92, "Br61": -0.6, "H62": -0.15, "sum over the atoms from the gas": -0.76}, "gap_eV": {"r²SCAN+rVV10": 1.62, "HSE06-D3(BJ)": 2.0}, "dipole_e_Å": -0.26}]}, "structures": {"about": "Positions in Å of the reacting groups and the atoms that hold them, with the vacuum along +z. The minima and saddles are r²SCAN+rVV10's. The slab is periodic in its plane, so two bonded atoms may be printed a cell apart.", "the path's start": "As37 9.27 13.09 12.50; Ga43 6.81 13.02 12.61; As49 9.41 16.95 14.81; As51 6.04 12.15 14.80; In52 10.38 14.59 14.30; In54 7.05 9.81 14.26; Ga57 3.69 12.15 14.17; As60 2.71 14.21 15.00; Br61 8.41 13.45 18.11; H62 7.21 12.99 17.49", "the path's end": "As37 9.33 13.15 12.51; Ga43 6.90 13.10 12.46; As49 9.44 16.96 14.81; As51 5.87 11.90 14.41; In52 10.19 14.44 14.65; In54 7.17 9.61 14.29; Ga57 3.43 12.19 14.17; As60 2.66 14.26 15.03; Br61 9.03 13.05 16.47; H62 6.34 12.73 15.58"}, "run_times": ["search for the step's paths with the learned potential PET-MAD and D3(BJ) (62 atoms): 1,804 s on 16 vCPUs (AMD EPYC).", "starts for a second search with the learned potential PET-MAD and D3(BJ) (62 atoms): 159 s on 8 vCPUs (AMD EPYC).", "searches for saddles and their ends with a learned potential, and not DFT (62 atoms): 37 s on one shared H100.", "single points on a second search's paths with the learned potential PET-MAD and D3(BJ) (62 atoms): 48 s on 4 vCPUs (AMD EPYC).", "r²SCAN+rVV10 relaxation in VASP, with the learned potential PET-MAD choosing the steps, 7 runs (60 to 62 atoms): 584 to 18,186 s each on 32 vCPUs (AMD EPYC, Intel Xeon).", "r²SCAN+rVV10 single point in VASP, after a rough start in RPBE, 8 runs (60 to 62 atoms): 1,085 to 2,125 s each on 32 vCPUs (AMD EPYC, Intel Xeon).", "r²SCAN+rVV10 relaxation of a molecule in VASP, with the learned potential PET-MAD choosing the steps (2 atoms): 61 s on 8 vCPUs (AMD EPYC).", "r²SCAN+rVV10 single point of a molecule in VASP, after a rough start in RPBE (2 atoms): 95 s on 8 vCPUs (AMD EPYC).", "r²SCAN+rVV10 search for saddles and their ends in VASP, with the learned potential PET-MAD choosing the steps (62 atoms): 2,553 s on 32 vCPUs (AMD EPYC).", "search for the lowest product with the learned potential PET-MAD and D3(BJ) (62 atoms): 97 s on 16 vCPUs (AMD EPYC).", "rev-vdW-DF2 single point in VASP, after a rough start in RPBE, 4 runs (60 to 62 atoms): 885 to 1,064 s each on 32 vCPUs (AMD EPYC).", "RPBE single point in VASP, after a rough start in RPBE, 4 runs (60 to 62 atoms): 480 to 984 s each on 32 vCPUs (AMD EPYC, Intel Xeon).", "HSE06-D3(BJ) single point in VASP, after a rough start in RPBE, 4 runs (60 to 62 atoms): 2,649 to 8,932 s each on 32 vCPUs (AMD EPYC, Intel Xeon).", "rev-vdW-DF2 single point of a molecule in VASP, after a rough start in RPBE (2 atoms): 32 s on 8 vCPUs (AMD EPYC).", "RPBE single point of a molecule in VASP, after a rough start in RPBE (2 atoms): 15 s on 8 vCPUs (AMD EPYC).", "HSE06-D3(BJ) single point of a molecule in VASP, after a rough start in RPBE (2 atoms): 23 s on 8 vCPUs (AMD EPYC).", "r²SCAN+rVV10 force constants by finite differences in VASP, 3 runs (60 to 62 atoms): 7,726 to 11,100 s each on 32 vCPUs (AMD EPYC).", "r²SCAN+rVV10 force constants by finite differences in VASP (2 atoms): 238 s on 8 vCPUs (AMD EPYC)."]}